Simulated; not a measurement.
{"formula": "Pb7O4(BO3)Br3", "space_group": "C2/c", "property": "relaxed structure and ground state", "method": {"name": "HSE06", "program": "VASP 6.6.1", "in_general": "The crystal is relaxed with density functional theory in VASP, a plane-wave PAW code, using HSE06, a hybrid functional with a quarter of exact exchange at short range, with spin. DFT starts from a learned potential's guess (PET-MAD or PET-OMat) where that lies near the starting structure, and from the starting structure too where the guess goes far. A few collinear magnetic orders are tried wherever a moment survives, and the relaxation keeps the starting symmetry unless such an order lowers it. All this is at 0 K, for perfectly ordered crystals, without zero-point energy, spin–orbit coupling, a Hubbard U or long-range dispersion forces. VASP gives the energies, forces and stresses, and our own optimiser moves the atoms and the cell, with the stress corrected for the finite cutoff."}, "structure": {"cell": {"a": 16.397, "b": 8.897, "c": 21.978, "beta": 98.11}, "sites": [["Pb", "8f", 0.0335, 0.1527, 0.9507], ["Pb", "8f", 0.0361, 0.2407, 0.1121], ["Pb", "8f", 0.111, 0.462, 0.5155], ["Pb", "8f", 0.1115, 0.3699, 0.6781], ["Pb", "8f", 0.146, 0.228, 0.283], ["Pb", "8f", 0.1875, 0.0688, 0.5782], ["Pb", "8f", 0.233, 0.168, 0.8558], ["B", "8f", 0.2169, 0.0021, 0.7147], ["O", "8f", 0.0148, 0.3472, 0.0192], ["O", "8f", 0.0643, 0.0446, 0.0504], ["O", "8f", 0.1005, 0.2625, 0.5873], ["O", "8f", 0.1409, 0.4231, 0.1219], ["O", "8f", 0.1902, 0.1172, 0.1775], ["O", "8f", 0.2295, 0.0225, 0.2775], ["O", "8f", 0.2294, 0.1404, 0.6908], ["Br", "4c", 0.25, 0.25, 0], ["Br", "4e", 0, 0.9773, 0.25], ["Br", "8f", 0.074, 0.4575, 0.8491], ["Br", "8f", 0.171, 0.1409, 0.4159]], "relaxed_in": "HSE06", "starting_structure": "a measured one from the Crystallography Open Database", "before_relaxation": {"space_group": "C2/c", "cell": {"a": 16.197, "b": 8.928, "c": 21.278, "beta": 97.88}, "sites": [["Pb", "8f", 0.0327, 0.1523, 0.9465], ["Pb", "8f", 0.0384, 0.2387, 0.1143], ["Pb", "8f", 0.1122, 0.4602, 0.5144], ["Pb", "8f", 0.1144, 0.3654, 0.6833], ["Pb", "8f", 0.1393, 0.2347, 0.2827], ["Pb", "8f", 0.1901, 0.0647, 0.5756], ["Pb", "8f", 0.2295, 0.1655, 0.8533], ["B", "8f", 0.2165, 0.0036, 0.716], ["O", "8f", 0.0158, 0.3455, 0.0181], ["O", "8f", 0.066, 0.0442, 0.0491], ["O", "8f", 0.1024, 0.2611, 0.5892], ["O", "8f", 0.1428, 0.4212, 0.1253], ["O", "8f", 0.1899, 0.1037, 0.1706], ["O", "8f", 0.2286, 0.0388, 0.279], ["O", "8f", 0.2336, 0.1463, 0.6986], ["Br", "4c", 0.25, 0.25, 0], ["Br", "4e", 0, 0.9516, 0.25], ["Br", "8f", 0.0765, 0.4611, 0.8505], ["Br", "8f", 0.1693, 0.1418, 0.417]]}}, "values": {"volume_Å3_per_atom": 22.04, "density_g_per_cm3": 7.59, "formation_energy_eV_per_atom": -1.344, "magnetic_order": "none"}, "measured": ["Measured at an unlisted temperature: a = 16.197 Å, b = 8.928 Å, c = 21.278 Å and β = 97.88° (Dong et al., Inorganic Chemistry, 2013; COD 4336254). The relaxed volume is 4.1% larger. In the measured cell, the relaxed fractional coordinates put every atom within 0.23 Å of its measured place."], "notes_on_the_results": {"notes": ["Relaxed Pb₇O₄(BO₃)Br₃: space group C2/c, 72 atoms in the primitive cell, 22.04 Å³ per atom, 7.59 g/cm³", "Neighbours: Pb1 has 4 O (1 at 2.34, 2 at 2.38 and 1 at 2.44 Å), 3 Br (1 at 3.60, 1 at 3.63 and 1 at 3.67 Å) and 6 Pb at 3.63 to 3.87 Å. Pb2 has 4 O (3 at 2.23 to 2.35 and 1 at 2.94 Å) and 2 Br at 3.41 and 3.48 Å [1 more Br at 3.94 Å]. Pb3 has 4 O (2 at 2.33, 1 at 2.40 and 1 at 2.54 Å), 4 Br at 3.48 to 3.81 Å and 6 Pb at 3.67 to 3.90 Å [1 more Br at 4.54 Å]. Pb4 has 4 O (2 at 2.20 to 2.31 and 2 at 2.80 to 2.82 Å, the nearest two 82° apart) and 1 Br at 3.11 Å. Pb5 has 3 O (1 at 2.30, 1 at 2.35 and 1 at 2.71 Å, the nearest two 85° apart) and 3 Br (1 at 2.99, 1 at 3.28 and 1 at 3.44 Å). Pb6 has 4 O (2 at 2.26, 1 at 2.56 and 1 at 2.74 Å, the nearest two 79° apart) and 3 Br (1 at 3.46, 1 at 3.54 and 1 at 3.60 Å) [1 more Br at 4.13 Å]. Pb7 has 3 O (1 at 2.21, 1 at 2.41 and 1 at 2.46 Å) and 3 Br (1 at 3.23, 1 at 3.27 and 1 at 3.65 Å) [1 more O at 3.63 Å]. B has 3 O (1 at 1.36, 1 at 1.37 and 1 at 1.38 Å). O1, O2 and O3 have 4 Pb at 2.20 to 2.44 Å. O4 has 4 Pb at 2.21 to 2.54 Å. O5 has 1 B at 1.37 Å and 4 Pb at 2.46 to 2.94 Å. O6 has 1 B at 1.38 Å and 3 Pb (1 at 2.30, 1 at 2.41 and 1 at 2.82 Å). O7 has 1 B at 1.36 Å and 3 Pb (1 at 2.35, 1 at 2.56 and 1 at 2.80 Å). Br1 has 8 Pb at 3.23 to 3.67 Å. Br2 has 2 Pb at 3.28 Å (94° apart). Br3 has 6 Pb at 3.11 to 3.69 Å. Br4 has 4 Pb at 2.99 to 3.48 Å. The shortest Pb–B distance is 2.88 Å.", "Formation energy: −1.344 eV per atom, from fcc Pb (space group Fm-3m), α-rhombohedral B (space group R-3m), O₂ molecules and solid Br₂ (space group Cmce).", "Magnetism: no moments.", "r²SCAN had relaxed the crystal to 21.85 Å³ per atom.", "Band gap (HSE06): no result, since the search for the band edges couldn't be completed."]}, "run_times": {"this_calculation": ["The learned potential PET-MAD, first guess at the structure, which DFT may not use (72 atoms): 17 s on 4 vCPUs (AMD EPYC).", "The learned potential PET-OMat, finite-difference Hessian to precondition DFT's relaxation, 3 runs (72 atoms): 23 to 35 s each on 4 vCPUs, summing to 85 s.", "Our DFT code, r²SCAN relaxation, 2 runs (72 atoms): 28 s (1 k-point, 7 steps) and 54 s (16 k-points, 8 steps) on 16 vCPUs (AMD EPYC)."]}}